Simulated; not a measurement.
{"material": "Fm-3m HfC(100) on Cmmm Ta₅B₆(010)", "family": "joints between two conductors", "design": {"substrate": "Ta5B6", "film": "HfC", "fit": 1}, "method": "One abrupt interface between two stoichiometric slabs in vacuum, at 0 K, with the film strained to the substrate. Indices are on the axes of each space group's standard setting. Each crystal was relaxed beforehand in r²SCAN+rVV10 in VASP. The learned potential PET-MAD ranked its faces and endings, and with D3 chose the arrangement, and but for magnetic metals and some other magnets set the film's thinning and inner displacements and each slab's far face, which DFT holds as they are. r²SCAN+rVV10 in our DFT code (PAW, 480 eV, dipole correction) relaxed up to 6 Å on each side of the interface, and the same atoms of each slab alone, for up to three pairs of endings. The values are those of the pair with the highest work of separation less the cost of its two cuts, which is the potential's less what the bare slabs gain in DFT. A further search with PET-MAD and D3 then tried Ta₅B₆(010) with further endings. Its best pair of endings was relaxed in the same way, with its next if that was within 0.5 J/m², unless the potential put them over 1.5 J/m² behind the first search's best. They're ranked against single points of the first search's leading pair on that build, whose relaxed bare film they use where they share it. In that ranking the cuts' costs are from the bare slabs' DFT energies. Any lead of under 0.4 J/m² then counts as a tie, as does one against a further pair that rests on the cost of a slab whose two faces are unlike.", "check_against_measurements": {"summary": "The works were compared with published values for 30 pairs. The 6 pairs of solid elements, whose values rest on estimated surface energies, were 0.27 J/m² off (root mean square), but the 24 of a metal on a carbide, nitride or boride, mostly measured as liquid drops and then raised by 28% (the median by which the solid metals' calculated surface energies exceed their liquids' measured surface tensions), were 1.3 J/m² too high on average, and their differences hardly beat predicting none (1.15 against 1.26 J/m²). The work functions of 41 faces, nearly all of elements, were 0.31 eV off, and 0.11 eV too low on average. Works between other compounds, and the distance, are unchecked. About a fifth of the library was added after this comparison: most of its magnets, ordered alloys and semimetals, every crystal of over 24 atoms, and those with Pr, Nd or a noble gas.", "properties": {"work of separation": {"bar": "missed, with an error in a change of 1.18 J/m², against a bar of 0.45 and 1.44 for predicting no change", "least_change_taken_as_resolved": "1.45 J/m²"}, "contact potential": {"bar": "missed, with an error in a change of 0.41 eV, against a bar of 0.30 and 0.82 for predicting no change", "least_change_taken_as_resolved": "0.45 eV"}}}, "warnings": ["Nothing tests how far the two crystals would react in time, or whether this interface could be grown. Other faces, endings or oxygen contents can give very different values."], "caution": "Some of these results are doubtful; see the notes after them.", "substrate": {"formula": "Ta5B6", "space_group": "Cmmm", "lattice_lengths_A": [3.14, 22.601, 3.281], "face": "(010)", "cells_in_the_ending": 1, "outer_planes_before_relaxing": "Ta, B at 0.7 Å, B at 1.7 Å, Ta at 2.6 Å", "on_the_relaxed_bare_face": "each element's outermost atom lies at a depth of 0.0 Å for Ta and 0.7 Å for B", "bare_work_function_eV": 4.31}, "film": {"formula": "HfC", "space_group": "Fm-3m", "lattice_lengths_A": [4.632, 4.632, 4.632], "face": "(100)", "cells_in_the_ending": 1, "outer_planes_before_relaxing": "HfC, HfC at 2.3 Å", "on_the_relaxed_bare_face": "each element's outermost atom lies at a depth of 0.0 Å for C and 0.1 Å for Hf", "note": "The lattice lengths are the unstrained crystal's, and the bare levels the strained film's.", "bare_work_function_eV": 4.11}, "fit": "1 cell of HfC(100) on 1 of Ta₅B₆(010), with [01-1] along [100], in 10.3 Å² and 32 atoms; the film is strained by +0.2% and −4.1% in the plane and +0.8% along its normal", "values": {"work_of_separation_J_per_m2": 5.97, "shortest_distance_across_A": 2.14, "contact_potential_eV": -0.2}, "standard_errors": {"work_of_separation_J_per_m2": 0.03, "contact_potential_eV": 0.02}, "definitions": {"work_of_separation_J_per_m2": "The energy to part the interface into two relaxed slabs, with the film still strained.", "shortest_distance_across_A": "The shortest distance between an atom of the substrate and one of the film.", "contact_potential_eV": "The film's work function less the substrate's, on the bare faces that join.", "standard_errors": "Rough allowances for tied endings, a field in a slab, charge in r²SCAN's bands or a semimetal's gap on the k-mesh. They aren't statistical, and leave out the method's own error."}, "search": ["the learned potential PET-MAD, with D3's dispersion, relaxed 30 placings of 3 pairs of endings in its first search and 32 more in its further one, and has a work of separation of 6.16 J/m² for the reported placing", "Ta₅B₆ ends, before relaxing and in one cell of its face, in Ta, B at 0.7 Å, B at 1.7 Å, Ta at 2.6 Å", "HfC ends, before relaxing and in one cell of its face, in HfC, HfC at 2.3 Å"], "other_endings": ["in the same DFT with Ta₅B₆ ending in Ta, B at 0.7 Å, B at 1.8 Å, Ta at 2.5 Å, which ranks 0.07 J/m² behind: contact potential −0.24 eV and work of separation 5.90 J/m², with a bare work function of 4.34 eV for Ta₅B₆ and C–Ta nearest across (its joined cell's furthest atom, of Hf, moved 0.06 Å)", "in the same functional, on the earlier build, with Ta₅B₆ ending in B, Ta at 0.7 Å, Ta at 2.5 Å, which ranks 0.71 J/m² behind: contact potential −0.84 eV and work of separation 4.62 J/m², with a bare work function of 4.94 eV for Ta₅B₆ and C–Ta nearest across (its joined cell's furthest atom, of Ta, moved 0.48 Å)", "in the same functional, on the earlier build, with Ta₅B₆ ending in B, Ta at 0.7 Å, Ta at 2.5 Å, in a second arrangement of those planes, which ranks 0.98 J/m² behind: contact potential −0.81 eV and work of separation 4.51 J/m², with a bare work function of 4.91 eV for Ta₅B₆ and C–Ta nearest across (its joined cell's furthest atom, of Ta, moved 0.48 Å)", "in the same functional, on the earlier build, with Ta₅B₆ ending in B, Ta at 0.9 Å, B at 1.8 Å, B at 2.8 Å, which ranks 2.16 J/m² behind: contact potential −1.29 eV and work of separation 3.36 J/m², with a bare work function of 5.40 eV for Ta₅B₆ and C–B nearest across (its joined cell's furthest atom, of B, moved 0.23 Å)"], "bonding": "shortest distance across 2.14 Å (C–Ta, the film's atom first); contacts within 1.17 times their covalent radii and 0.7 Å of both atoms' shortest: C–Ta 9.7 per nm² at 2.14 Å, Hf–B 9.7 per nm² at 2.85 Å", "structure": {"cell_A": [[3.14, 0.0, 0.0], [0.0, 3.281, 0.0], [0.0, 0.0, 46.08]], "symbols": "Ta B B Ta Ta B B Ta B B Ta Ta B B Ta Ta B B Ta B B Ta Hf C Hf C Hf C Hf C Hf C", "substrate_atoms": 22, "positions_from_the_learned_potential_A": [[3.14, 1.64, 6.99], [1.57, 3.28, 7.74], [0.0, 3.28, 8.72], [1.57, 1.64, 9.48], [0.0, 0.0, 11.28], [1.57, 1.64, 11.99], [0.0, 1.64, 12.96], [1.57, 0.0, 13.86], [0.0, 1.64, 14.75], [1.57, 1.64, 15.73], [0.0, 0.0, 16.45], [1.57, 1.64, 18.25], [0.0, 0.0, 18.98], [1.57, 0.0, 20.04], [3.14, 1.64, 20.77], [1.57, 0.0, 22.57], [3.14, 1.64, 23.29], [1.57, 1.64, 24.25], [3.14, 3.28, 25.14], [1.57, 1.64, 26.03], [3.14, 1.64, 27.02], [1.57, 0.0, 27.69], [3.14, 1.64, 39.01], [1.57, 3.28, 39.09], [1.57, 0.0, 36.73], [3.14, 1.64, 36.79], [3.14, 1.64, 34.44], [1.57, 0.0, 34.44], [1.57, 0.0, 32.12], [3.14, 1.64, 32.11], [3.14, 1.64, 29.85], [1.57, 0.0, 29.81]], "relaxed_positions_A": [[3.14, 1.64, 6.99], [1.57, 3.28, 7.74], [0.0, 3.28, 8.72], [1.57, 1.64, 9.48], [0.0, 0.0, 11.28], [1.57, 1.64, 11.99], [0.0, 1.64, 12.96], [1.57, 0.0, 13.86], [0.0, 1.64, 14.75], [1.57, 1.64, 15.73], [0.0, 0.0, 16.45], [1.57, 1.64, 18.25], [0.0, 0.0, 18.98], [1.57, 0.0, 20.04], [3.14, 1.64, 20.77], [1.57, 0.0, 22.57], [3.14, 1.64, 23.3], [1.57, 1.64, 24.27], [3.14, 3.28, 25.15], [1.57, 1.64, 26.07], [3.14, 1.64, 27.08], [1.57, 0.0, 27.75], [3.14, 1.64, 39.1], [1.57, 3.28, 39.19], [1.57, 0.0, 36.82], [3.14, 1.64, 36.88], [3.14, 1.64, 34.54], [1.57, 0.0, 34.54], [1.57, 0.0, 32.21], [3.14, 1.64, 32.2], [3.14, 1.64, 29.92], [1.57, 0.0, 29.89]], "largest_force_eV_per_A": 0.006}, "notes_on_the_results": {"warnings": ["Another arrangement ties with the reported one, so its values could have come first.", "The comparison with measurements was made on an earlier build than this pair's runs, and wasn't repeated on theirs."]}, "run_times": ["structure search with the learned potential PET-MAD and D3 (32 atoms): 113 s on 16 vCPUs (AMD EPYC).", "r²SCAN+rVV10 relaxation of a slab in our DFT code, 7 runs (10 to 32 atoms): 22 to 135 s each on 16 vCPUs (AMD EPYC, Intel Xeon).", "r²SCAN+rVV10 single point of a slab in our DFT code, 7 runs (10 to 32 atoms): 11 to 99 s each on 16 vCPUs (Intel Xeon).", "structure search with the learned potential PET-MAD and D3 (32 atoms): 89 s on 16 vCPUs (Intel Xeon).", "r²SCAN+rVV10 single point of a slab in our DFT code, 7 runs (10 to 32 atoms): 16 to 193 s each on 8 vCPUs (AMD EPYC, Intel Xeon).", "r²SCAN+rVV10 relaxation of a slab in our DFT code, 4 runs (22 to 32 atoms): 35 to 203 s each on 8 vCPUs (AMD EPYC, Intel Xeon).", "energies of bare slabs, with their faces cut and relaxed, in the learned potential PET-MAD with D3, 2 runs (22 atoms): 34 to 37 s each on 4 vCPUs (AMD EPYC)."]}